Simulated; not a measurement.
{"formula": "As2Te2S", "space_group": "R-3m", "property": "phonon spectrum", "method": {"name": "harmonic phonons by finite displacements in r²SCAN+rVV10", "program": "The DFT code for the forces and phonopy 4.13 for the interpolation, with our own scripts for the force constants and sums", "known_error": "In our tests of r²SCAN on insulators without moments, the highest optical frequency at Γ, without any longitudinal shift, was typically 1.3% from the measured one (91 crystals) and the entropy at 298 K 1.2% (62), with nine in ten within about 6 and 4%, but one soft polar mode was 30% too low."}, "notes": ["The force constants are from frozen waves at 4 distinct wavevectors, on a superlattice that is at least 7 Å across.", "The LO–TO splitting is from Born charges and ε∞ found by perturbation theory with r²SCAN.", "The optical frequencies at Γ are without the shift of the longitudinal modes.", "The sums over the modes are given whether or not the crystal survives to each temperature, and leave out anharmonicity and thermal expansion.", "An instability between the calculated wavevectors could be missed, as could a weak one to a uniform strain.", "The Debye temperature is that of a Debye spectrum with the same mean frequency, and can lie far from the usual one, which rests on the sound waves.", "The dispersion's lines are in the reciprocal axes of the conventional cell, and run from Γ up to the wave that doubles the primitive cell. A point with * is interpolated, which is least sure for the lowest branches, and can make a real mode imaginary. At ζ = 0 the longitudinal modes have their shift for that direction. On a superlattice under 10 Å across, a low mode with * can be off by half or more, as one was in our test of HfVGe. Here the interpolation may well make the lowest modes too soft.", "Wavevectors q are in the reciprocal axes of the conventional cell.", "The values leave out spin–orbit coupling.", "The remaining notes are on the crystal's structure and ground state.", "Without spin–orbit coupling, a narrow gap in r²SCAN+rVV10 of a compound of Sb, Te, Hg or Tl can be too wide as well as too narrow.", "With spin–orbit coupling a gap in r²SCAN+rVV10 is usually too narrow, so it needn't be nearer the real one than the gap without."], "caution": "Some of these results are doubtful; see the notes after them.", "values": {"has_imaginary_modes": null, "highest_frequency_cm-1": 259, "optical_frequencies_at_gamma_cm-1": [47, 47, 65, 65, 82, 145, 145, 180, 180, 194, 231, 232], "highest_longitudinal_frequency_at_gamma_cm-1": 255, "frequencies_at_zone_boundary_cm-1": {"q = (0, 1/2, 1)": [10, 51, 72, 73, 82, 84, 98, 101, 127, 139, 156, 179, 189, 198, 215], "q = (0, 0, 3/2)": [14, 14, 31, 45, 45, 75, 91, 91, 143, 143, 182, 182, 194, 231, 259], "q = (1/2, 0, 1/2)": [20, 34, 75, 77, 77, 80, 97, 104, 131, 138, 146, 179, 187, 198, 215]}, "dispersion_cm-1": {"(ζ, 0, 0)": {"ζ = 0": [0, 0, 0, 47, 47, 65, 82, 145, 145, 156, 180, 194, 228, 231, 232], "ζ = 3/8*": [28, 49, 64, 66, 86, 92, 104, 114, 125, 147, 153, 175, 187, 202, 222], "ζ = 3/4*": [42, 53, 58, 61, 75, 92, 108, 123, 140, 161, 172, 174, 189, 218, 239], "ζ = 9/8*": [26, 35, 46, 50, 63, 72, 92, 138, 150, 154, 177, 188, 204, 236, 242], "ζ = 3/2": [10, 51, 72, 73, 82, 84, 98, 101, 127, 139, 156, 179, 189, 198, 215]}, "(ζ, ζ, 0)": {"ζ = 0": [0, 0, 0, 47, 47, 65, 82, 145, 145, 156, 180, 194, 228, 231, 232], "ζ = 1/6*": [43, 45, 60, 70, 78, 91, 111, 121, 142, 150, 164, 174, 180, 212, 231], "ζ = 1/4*": [38, 41, 71, 73, 87, 98, 115, 122, 131, 140, 149, 160, 176, 199, 203], "ζ = 1/3*": [29, 33, 73, 73, 99, 108, 125, 127, 128, 134, 135, 155, 184, 186, 187], "ζ = 1/2": [10, 51, 72, 73, 82, 84, 98, 101, 127, 139, 156, 179, 189, 198, 215]}, "(0, 0, ζ)": {"ζ = 0": [0, 0, 0, 47, 47, 65, 65, 82, 145, 145, 180, 180, 194, 231, 255], "ζ = 3/8*": [6, 6, 11, 47, 47, 69, 69, 81, 145, 145, 180, 180, 194, 231, 256], "ζ = 3/4*": [11, 11, 21, 46, 46, 78, 78, 79, 144, 144, 181, 181, 194, 231, 257], "ζ = 9/8*": [13, 13, 28, 45, 45, 76, 87, 87, 143, 143, 181, 181, 194, 231, 259], "ζ = 3/2": [14, 14, 31, 45, 45, 75, 91, 91, 143, 143, 182, 182, 194, 231, 259]}}, "density_of_states": {"bin_width_cm-1": 20, "percent_of_modes": [1, 6, 9, 14, 11, 9, 10, 11, 9, 10, 6, 3, 1]}, "mean_frequency_cm-1": 122, "mean_frequency_by_element_cm-1": {"As": 119, "Te": 102, "S": 169}, "debye_temperature_of_the_mean_frequency_K": 235, "widest_gap_cm-1": 0, "zero_point_energy_meV_per_atom": 22.8, "vibrational_free_energy_meV_per_atom": {"50 K": 21, "100 K": 15, "200 K": -12, "298 K": -50, "600 K": -212, "1000 K": -485}, "vibrational_entropy_J_per_K_mol_atoms": {"50 K": 7.2, "100 K": 17.8, "200 K": 32.6, "298 K": 42.1, "600 K": 59.2, "1000 K": 71.9}, "isochoric_heat_capacity_J_per_K_mol_atoms": {"50 K": 11.2, "100 K": 19.0, "200 K": 23.1, "298 K": 24.1, "600 K": 24.7, "1000 K": 24.9}, "isochoric_specific_heat_at_298_K_J_per_g_K": 0.276, "mean_on_site_force_constant_N_per_m": {"As": 80, "Te": 92, "S": 59}, "rms_displacement_along_one_axis_at_298_K_Å": null, "rms_displacement_along_one_axis_at_0_K_Å": null, "rms_displacement_by_axis_at_298_K_Å": null}, "structure": {"cell": {"a": 3.903, "c": 29.137}, "sites": [["As", "6c", 0, 0, 0.3868], ["Te", "6c", 0, 0, 0.224], ["S", "3a", 0, 0, 0]], "relaxed_in": "r²SCAN+rVV10", "starting_structure": "a calculated one from the Alexandria database"}, "ground_state": {"method": "r²SCAN+rVV10", "program": "dft", "energy_above_hull_meV_per_atom": 31, "magnetic_order": "none"}, "notes_on_the_results": {"notes": ["No mode is imaginary at the wavevectors that were calculated. Between them the interpolation dips to 12i cm⁻¹ in a few modes, which is probably its own error.", "The zone's boundary is listed only where a wave doubles the cell. The softest mode there has 76% of its kinetic energy on As and 22% on S. S moves furthest.", "The spectrum has no gap wider than 6 cm⁻¹.", "The displacements are unsettled and may be far off, and the sums at 50 to 200 K are less sure than the rest, since they rest on the longest waves, which the interpolation makes too soft.", "A mode at Γ or on the zone's boundary is too soft, beside the calculation's noise, to be sure of its frequency or that it's real."]}, "run_times": {"this_property": ["r²SCAN+rVV10 single point (5 atoms, 512 k-points): 13 s on 4 vCPUs (AMD EPYC).", "r²SCAN+rVV10 single point, 22 runs: from 13 s (5 atoms, 512 k-points) to 34 s (10 atoms, 256 k-points) on 16 vCPUs, summing to 8.3 min.", "r²SCAN DFPT permittivity and Born charges with their ground state (5 atoms, 242 k-points, 2,700-point k-mesh for the density and further k-points of its own for the field's response): 42 s on 16 vCPUs (AMD EPYC).", "phonopy, phonon spectrum and thermal properties from given force constants (5 atoms): 2 s on 4 vCPUs (AMD EPYC).", "phonopy, phonon density of states from given force constants (5 atoms): 2 s on 4 vCPUs (AMD EPYC).", "phonopy, phonon dispersion from given force constants (5 atoms): 1 s on 4 vCPUs (AMD EPYC).", "Together these used 2.4 vCPU-hours."]}}